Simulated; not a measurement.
{"formula": "LaAu3Ge", "space_group": "Cm", "property": "surface energy and work function", "of": {"face": "(0 0 1)", "terminations": ["half a plane of Au, with La at 1.05 Å beneath it as cut", "half a plane of Au, with 2 Au at 1.57 Å beneath it as cut"]}, "method": {"name": "r²SCAN on a slab", "program": "dft", "known_error": "In our r²SCAN tests, work functions were 0.2 eV too low on average and up to 0.7 (37 faces of 16 crystals), and five elements' mean surface energies within 21% of measurement; compounds' are untested."}, "notes": ["The surface stress is rough: in our test on one face of a metal, it went from 0.8 to 1.9 N/m with the mesh and the thickness.", "The cut leaves half of one plane on each side, and a face that ends in a whole plane can have very different values.", "The cut breaks 27.9 La–Au (3.30 to 3.61 Å), 9.3 Au–Au (2.81 to 2.82 Å) and 2.3 Au–Ge (2.46 Å) bonds per nm², for the two new faces together.", "The slab's two sides differ, so its energy and stress are their means, and any pair of numbers is in the order of the terminations.", "The slab is bare and stoichiometric. A learned potential (PET-OMat) chose its cut and starting positions, from which r²SCAN relaxed it, with its middle held. A reconstruction may have been missed, and no other thickness was tried.", "The values leave out spin–orbit coupling."], "caution": "The crystal's structure or ground state is in some doubt; see the notes after the results.", "structure": {"cell": {"a": 6.564, "b": 6.557, "c": 6.027, "beta": 123.1}, "sites": [["La", "2a", 0, 0, 0], ["Au", "2a", 0.3724, 0, 0.7926], ["Au", "4b", 0.4962, 0.2218, 0.4816], ["Ge", "2a", 0.6748, 0, 0.2741]], "relaxed_in": "r²SCAN", "starting_structure": "a calculated one from the Alexandria database", "slab": {"atoms": 40, "thickness_A": 20.2, "surface_cell": {"a": 4.64, "b": 9.28, "gamma": 89.9}}}, "values": {"mean_surface_energy_J_per_m2": 1.04, "work_function_eV": [3.56, 4.75], "mean_tensile_surface_stress_averaged_over_directions_N_per_m": -0.2, "outer_atoms_move_out_from_slab_middle_A": [{"Au": 0.13}, {"Au": -0.52}]}, "ground_state": {"method": "r²SCAN", "program": "dft", "energy_above_hull_meV_per_atom": 34, "magnetic_order": "none"}, "notes_on_the_results": {"notes": ["Another cut of this face gives 1.01 J/m², as the mean of its two sides.", "The remaining notes are on the crystal's structure and ground state.", "The crystal's relaxation moved far from the starting structure."]}, "run_times": {"this_property": ["The learned potential PET-OMat, first guess at the structure, which DFT may not use (5 atoms): 10 s on 4 vCPUs (AMD EPYC).", "The learned potential PET-OMat, screening and relaxations of candidate slabs, 3 runs (at most 112 atoms): from 61 s (1 face) to 2.6 min (12 faces) on 16 vCPUs, summing to 4.7 min.", "r²SCAN relaxation in a fixed cell (30 atoms, 36 k-points, cell with vacuum, 7 steps): 7 s on one H100 GPU.", "r²SCAN single point, 3 runs: from 1.7 min (5 atoms, 1,872 k-points) to 4.5 min (30 atoms, 81 k-points, cell with vacuum) on 4 vCPUs (Intel Xeon), summing to 8.2 min.", "r²SCAN relaxation in a fixed cell, 4 runs (cell with vacuum): from 87 s (20 atoms, 64 k-points, 6 steps) to 11 min (40 atoms, 30 k-points, 12 steps) on 16 vCPUs, summing to 22 min.", "r²SCAN single point, 7 runs: from 37 s (10 atoms, 936 k-points) to 5.7 min (40 atoms, 63 k-points, cell with vacuum) on 16 vCPUs, summing to 13 min.", "Together these used 11 vCPU-hours and 7 s of an H100.", "These runs were for 5 cuts of its faces together."]}}